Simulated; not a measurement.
{"formula": "Sr2MnSbO6", "space_group": "I4/m", "property": "lattice thermal conductivity", "of": {"temperature_K": 300}, "method": {"name": "the phonons' Boltzmann equation with three-phonon, four-phonon and isotope scattering but none by spins, and wave-like tunnelling between branches, on forces from r²SCAN+U", "program": "The DFT code, phono3py 4.13 and FourPhonon 1.3, with our own scripts for the force constants", "known_error": "In our test of r²SCAN near 300 K on 44 crystals that are bonded in three dimensions, it lay typically 13% above single crystals' measured values and 50% above polycrystals', and one in ten was off by a factor of 2. None of those was a metal or a magnet, or held hydrogen."}, "notes": ["The crystal is taken as perfectly ordered, and any mixing of its elements on one kind of site, as in a solid solution, would usually lower the conductivity, and greatly if their masses differ widely.", "The conductivity is a mean over directions, for the perfect lattice as it is at 0 K, whether or not that survives to this temperature.", "The force constants were fitted to the forces in 128 randomly displaced supercells, with Born charges found by perturbation theory with PBEsol+U, on the crystal as relaxed in that, with a U of 3.9 eV on Mn.", "The forces are those of the ferromagnetic state that was calculated, at 0 K. Heat that the spins carry is left out, and so is their scattering of phonons. That scattering would lower the lattice's part, above all where the spins are disordered. In our test at 300 K, MnF₂, MnO and MnTe, and NiO and Fe₂O₃ with a U, came out at 0.7 to 1.4 times their measured conductivities, but Cr₂O₃ at 3.4 times.", "The strongest bonds set the cubic forces' share, which says little of a loosely held atom.", "The carriers' medians are weighted by the heat that each mode carries, and that of the free path needn't be the product of the other two. These medians follow whichever modes still carry the heat, so more scattering can raise them.", "Branches are counted from the lowest at each wavevector.", "The phonons' mesh has 810 wavevectors, and a listed mode's share of the heat is that of all its equivalent wavevectors together. The modes nearest Γ also stand for the longer waves that the mesh misses, so their shares, and those of the lowest frequencies, depend on the mesh.", "Tunnelling between branches is in the conductivity, and is left out of the shares of the heat and of the medians.", "An element's sites are numbered in the order in which the structure lists them.", "The heat capacity and the diffusivity too are the vibrations' alone.", "Wavevectors q are in the reciprocal axes of the conventional cell.", "The values leave out spin–orbit coupling.", "The remaining notes are on the crystal's structure and ground state.", "In our tests on oxides, the gap in r²SCAN with a U missed measured ones by 0.5 eV on average, and was about as often too wide as too narrow.", "r²SCAN+U can choose the wrong magnetic order, or give one to a crystal that really has none."], "values": {"conductivity_W_per_m_K": 4.4, "conductivity_by_axis_W_per_m_K": {"a": 4.7, "b": 4.7, "c": 4.0}, "isotopically_pure_conductivity_W_per_m_K": 4.4, "conductivity_in_100_nm_grains_W_per_m_K": 3.3, "conductivity_by_axis_within_one_100_nm_grain_W_per_m_K": {"a": 3.4, "b": 3.4, "c": 3.2}, "frequency_below_which_heat_is_carried_in_100_nm_grains_cm-1": {"50%": 91, "90%": 350}, "percent_of_heat_by_the_lowest_three_branches_in_100_nm_grains": 59, "lattice_thermal_diffusivity_mm2_per_s": 1.7, "isochoric_heat_capacity_MJ_per_m3_K": 2.66, "heat_carriers": {"median_free_path_nm": 19, "median_speed_km_per_s": 3.1, "median_lifetime_ps": 5.8, "percent_of_heat_capacity_that_carries_half_the_heat": 0.86}, "frequency_below_which_heat_is_carried_cm-1": {"50%": 67, "90%": 282}, "percent_of_heat_by_frequency_cm-1": {"0 to 50": 34, "50 to 100": 35, "100 to 150": 8, "150 to 200": 10, "200 to 250": 2, "250 to 300": 2, "300 to 350": 2, "350 to 400": 2, "400 to 450": 1, "over 450": 4}, "percent_of_heat_by_branch": {"1": 16, "2": 32, "3": 22, "4": 2, "5": 1, "6": 2, "7 to 30": 24}, "modes_that_carry_the_most_heat": [{"branch": 2, "at": "q = (1/9, 0, 0)", "equivalent_wavevectors": 4, "frequency_cm-1": 28, "speed_km_per_s": 4.0, "lifetime_ps": 73, "percent_of_heat": 8.3}, {"branch": 3, "at": "q = (1/9, 0, 0)", "equivalent_wavevectors": 4, "frequency_cm-1": 46, "speed_km_per_s": 6.7, "lifetime_ps": 22, "percent_of_heat": 6.8}, {"branch": 3, "at": "q = (1/9, 1/9, 0)", "equivalent_wavevectors": 4, "frequency_cm-1": 65, "speed_km_per_s": 6.4, "lifetime_ps": 14, "percent_of_heat": 3.5}, {"branch": 2, "at": "q = (1/9, 0, 1/5)", "equivalent_wavevectors": 8, "frequency_cm-1": 38, "speed_km_per_s": 3.6, "lifetime_ps": 18, "percent_of_heat": 3.2}, {"branch": 3, "at": "q = (0, 0, 1/5)", "equivalent_wavevectors": 2, "frequency_cm-1": 44, "speed_km_per_s": 5.4, "lifetime_ps": 23, "percent_of_heat": 2.9}, {"branch": 3, "at": "q = (1/9, 0, 1/5)", "equivalent_wavevectors": 8, "frequency_cm-1": 64, "speed_km_per_s": 5.8, "lifetime_ps": 5.8, "percent_of_heat": 2.6}, {"branch": 1, "at": "q = (1/9, 0, 1/5)", "equivalent_wavevectors": 8, "frequency_cm-1": 33, "speed_km_per_s": 3.0, "lifetime_ps": 18, "percent_of_heat": 2.2}, {"branch": 2, "at": "q = (1/9, 1/9, 0)", "equivalent_wavevectors": 4, "frequency_cm-1": 38, "speed_km_per_s": 3.9, "lifetime_ps": 18, "percent_of_heat": 1.7}], "heat_capacity_weighted_anharmonic_linewidth_percent_of_frequency": 3.0, "cubic_forces_at_classical_thermal_displacements_percent_of_harmonic": 15, "four_phonon_percent_of_heat_carrying_phonons_scattering": 10, "tunnelling_percent_of_conductivity": 9}, "structure": {"cell": {"a": 5.459, "c": 8.385}, "sites": [["Sr", "4d", 0, 0.5, 0.25], ["Mn", "2a", 0, 0, 0], ["Sb", "2b", 0, 0, 0.5], ["O", "4e", 0, 0, 0.2665], ["O", "8h", 0.1999, 0.2915, 0]], "relaxed_in": "r²SCAN+U (U = 1.7 eV on Mn)", "starting_structure": "a calculated one from the Materials Project"}, "ground_state": {"method": "r²SCAN+U", "program": "dft", "energy_above_hull_meV_per_atom": 0, "magnetic_order": "ferromagnetic"}, "notes_on_the_results": {"notes": ["The conductivity would be 11% higher without four-phonon scattering, and unchanged in the relaxation-time approximation.", "Our own correction for the longest sound waves, which phono3py's mesh samples poorly, gives 13% of the conductivity.", "The grains' walls are taken to scatter every phonon. The conductivity in grains includes 0.40 W/(m K) of tunnelling, which was calculated again with the walls' scattering added to the modes' widths. The values by axis within one grain include tunnelling.", "Tunnelling isn't calculated again for the mean values without four-phonon scattering and with one isotope of each element, but is held at 0.39 W/(m K).", "By the fitted force constants, the lowest optical mode at Γ is 88 cm⁻¹, with 100% of its kinetic energy on O (52% on O2 and 47% on O1); and the lowest mode of the waves that double the cell, at q = (1/2, 1/2, 0), is 72 cm⁻¹, with 57% of its kinetic energy on O (33% on O2 and 24% on O1) and 43% on Sr. A mode can be low because its atoms are heavy, so these shares needn't show which atom is held most loosely.", "A separate calculation of its harmonic spectrum, by frozen waves, found no imaginary mode at its own wavevectors.", "The remaining notes are on the crystal's structure and ground state.", "The gap depends on the magnetic order: on the k-points of the final runs in r²SCAN+U, an order with opposed spins at +8.4 meV per Mn has a gap about 0.5 eV wider than the given order's."]}, "run_times": {"this_property": ["Drawing of randomly displaced supercells: 2 s on 4 vCPUs (AMD EPYC).", "r²SCAN+U single point, 126 runs (spin-polarised): from 12 s (30 atoms, 18 k-points) to 38 s (50 atoms, 24 k-points) on 16 vCPUs (AMD EPYC), summing to 40 min.", "r²SCAN+U single point, 6 runs (30 atoms, 12 k-points, spin-polarised): 28 to 29 s each on 4 vCPUs (AMD EPYC), summing to 2.8 min.", "PBEsol+U single point, 6 runs (10 atoms, spin-polarised): from 6 s (75 k-points) to 17 s (8×8×8 k-mesh) on 4 vCPUs (AMD EPYC), summing to 55 s.", "PBEsol+U search for the lowest filling of the orbitals, 2 runs (10 atoms, 3×3×3 k-mesh, spin-polarised, light settings): 3 to 4 s each on 4 vCPUs (AMD EPYC).", "PBEsol+U relaxation (10 atoms, 144 k-points, spin-polarised, 6 steps): 17 s on 4 vCPUs (AMD EPYC).", "PBEsol+U single point with band energies (10 atoms, 300 k-points, bands at 150 k-points, spin-polarised): 12 s on 16 vCPUs (AMD EPYC).", "PBEsol+U single point with band energies (10 atoms, 300 k-points, bands at 31 k-points, spin-polarised): 14 s on 4 vCPUs (AMD EPYC).", "PBEsol+U DFPT permittivity and Born charges with their ground state (10 atoms, 5×5×5 k-mesh, further k-points of its own for the field's response, spin-polarised): 21 s on 16 vCPUs (AMD EPYC).", "phono3py and FourPhonon, phonon Boltzmann transport with three-phonon scattering and randomly sampled four-phonon processes, after a fit of force constants to given forces (10 atoms, 810 three-phonon q-points): 2.0 min on 16 vCPUs (Intel Xeon).", "Together these used 12 vCPU-hours."]}}